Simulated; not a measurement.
{"material": "amorphous Ni₃₆Fe₃₃Si₁₇B₁₄", "nominal_atomic_percent": {"B": 14.0, "Fe": 33.0, "Ni": 36.0, "Si": 17.0}, "how_its_cells_were_made": "The learned potential PET-OMat-S 1.0 cooled 4 melts of about 100 atoms (starting temperature 2500 to 2600 K) at 69 to 72 K/ps, with its pressure corrected to DFT's, to 45% of their starting temperature, and then to 300 K in a few ps. VASP, in r²SCAN at one k-point, with collinear spin from a ferromagnetic start, then relaxed each glass's atoms and volume at 0 K. So fast a quench leaves more disorder than a real glass has, and the composition may really crystallise or unmix.", "cell": "Number 1 of 4. One cell's values scatter about the glass's.", "atoms_in_the_cell": {"B": 14, "Fe": 33, "Ni": 36, "Si": 17}, "structure": {"method": "A learned potential's quench, relaxed in r²SCAN by VASP.", "cubic_cell_side_angstrom": 10.172, "positions_angstrom": {"B": [[5.97, 0.84, 5.53], [3.84, 4.53, 10.09], [8.64, 7.38, 1.22], [5.72, 9.26, 2.13], [8.21, 8.64, 6.35], [4.77, 8.72, 7.35], [1.16, 4.8, 0.85], [5.2, 6.29, 2.18], [5.87, 6.77, 9.34], [8.79, 2.31, 4.85], [9.74, 8.88, 1.23], [8.15, 4.26, 0.94], [3.82, 2.97, 2.6], [6.93, 3.64, 2.26]], "Fe": [[3.27, 4.76, 1.78], [1.91, 1.06, 10.08], [8.81, 3.67, 3.14], [6.79, 2.59, 4.4], [3.17, 8.22, 5.9], [7.88, 6.15, 9.86], [1.58, 1.59, 7.26], [5.61, 1.92, 2.1], [4.44, 2.0, 4.38], [0.29, 3.57, 5.25], [6.01, 4.44, 0.3], [8.39, 8.86, 9.77], [9.19, 10.07, 7.46], [8.22, 4.06, 5.94], [6.93, 8.12, 8.05], [0.2, 5.78, 6.35], [8.08, 0.27, 5.25], [1.89, 6.65, 1.85], [4.22, 4.29, 8.2], [3.84, 0.37, 6.27], [0.12, 1.01, 5.46], [2.11, 0.09, 4.59], [7.75, 1.9, 6.92], [6.44, 7.66, 0.94], [3.1, 9.68, 8.41], [0.61, 9.44, 9.21], [9.29, 5.78, 4.18], [7.9, 9.12, 2.15], [6.11, 8.95, 5.79], [1.61, 9.38, 1.52], [0.06, 8.21, 5.4], [3.96, 8.21, 1.89], [4.3, 9.42, 3.95]], "Ni": [[6.11, 7.7, 3.51], [6.16, 5.87, 7.66], [3.05, 3.24, 6.28], [0.06, 5.18, 9.08], [0.3, 7.35, 0.09], [7.28, 5.75, 2.18], [6.39, 0.11, 0.47], [1.62, 7.43, 7.84], [3.04, 1.06, 2.41], [2.31, 5.74, 9.73], [9.56, 0.65, 0.96], [7.71, 2.3, 0.95], [9.38, 7.65, 7.8], [9.61, 5.54, 1.49], [3.89, 6.55, 3.75], [5.33, 4.49, 5.67], [10.03, 1.73, 8.97], [3.09, 5.77, 5.98], [10.0, 9.79, 3.37], [8.29, 3.58, 9.05], [4.02, 6.95, 8.04], [4.94, 8.64, 9.51], [7.59, 6.74, 5.85], [1.07, 4.43, 3.02], [1.94, 3.36, 9.24], [5.93, 2.26, 9.25], [6.39, 0.24, 3.59], [10.01, 3.26, 0.72], [5.78, 0.21, 7.94], [5.26, 2.29, 6.71], [4.39, 6.42, 0.35], [5.28, 4.4, 3.05], [3.93, 2.64, 0.49], [2.07, 8.25, 3.62], [0.45, 1.91, 2.97], [9.98, 7.56, 2.79]], "Si": [[6.51, 3.77, 7.72], [1.89, 2.84, 1.51], [2.64, 7.95, 9.94], [7.9, 0.99, 9.2], [8.19, 8.24, 4.24], [1.97, 5.03, 7.67], [2.08, 2.31, 4.42], [1.36, 9.49, 6.83], [10.1, 3.45, 7.55], [3.73, 1.87, 8.4], [7.02, 5.12, 4.28], [1.48, 6.26, 4.39], [3.3, 4.37, 4.22], [4.12, 0.23, 0.55], [5.16, 6.83, 5.8], [8.44, 5.59, 7.7], [8.37, 1.27, 2.9]]}}, "density": {"method": "The volume that VASP's r²SCAN gave after the learned potential's quench.", "known_error": "Against 31 measured amorphous metals it was 3% high on average, and its root-mean-square error in a change was 9%.", "g_per_cm3": 7.23}}